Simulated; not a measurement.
{"material": "monolayer GeSe on Td-WTe₂", "family": "contacts to monolayer semiconductors", "design": {"channel": "GeSe", "contact": "Td-WTe2", "face": null}, "system": "monolayer GeSe on Td-WTe₂", "channel": "GeSe", "contact": "Td-WTe₂", "contact_structure": "Td, of 1T′ sheets", "contact_face": "(001)", "method": "One unstrained sheet on a slab of the contact, relaxed in r²SCAN+rVV10 by our DFT code, with 0.1 eV of Gaussian smearing, from a structure that the learned potential PET-MAD had chosen and relaxed. The free sheet's HSE06 band edges, with spin–orbit shifts from r²SCAN in VASP, are placed by the electrostatic potential at the sheet's innermost atoms. The values are the cells' weighted mean.", "check_against_measurements": {"summary": "Against published spectra of 18 monolayers on clean conductors (such as those of Bruix et al.), hole barriers were 0.20 eV off (root mean square, and 0.64 at worst), and the change from one channel to another 0.13 eV off, while three monolayer transistors' electron barriers (Xing et al. and Liu et al.) were 0.16 to 0.63 eV under the calculated ones. The change from one contact to another is much less sure: in those spectra it was 0.23 eV off, no better than predicting no change (0.20), and in devices, mostly of thicker flakes that were calculated as one sheet, it was 0.34 eV off against 0.42, a gain that rests on one laboratory's series, with only 5 of 14 large calculated changes measured at half their size or more. One more measured contact gave no result, as its relaxation didn't settle. A later comparison, with one spectrum each of MoSSe, WSSe, PtTe₂, phosphorene, arsenene and PbI₂ (such as that of Sakano et al.), was worse: their hole barriers were 0.38 eV off (0.73 for phosphorene), and a change of channel 0.41 eV, against 0.73 for predicting none. Beyond those, only the dichalcogenides of Mo and W, PtSe₂, InSe and GaSe were compared. The other properties, the metallic compounds and most of the other contacts weren't.", "properties": {"electron barrier": {"bar": "missed, with an error of 0.23 eV in a change of contact in spectra, against 0.20 for predicting no change, though it met the bar in devices and, over all the spectra, for a change of channel", "least_change_taken_as_resolved": "0.45 eV"}, "hole barrier": {"bar": "missed, with an error of 0.23 eV in a change of contact in spectra, against 0.20 for predicting no change, though it met the bar in devices and, over all the spectra, for a change of channel", "least_change_taken_as_resolved": "0.45 eV"}}, "failed": {"a barrier's change between two contacts, against spectra": "an error in a change of 0.23 eV, against a bar of 0.40 and 0.20 for predicting no change, though it beat that against devices"}}, "limits": "This is an ideal, clean and static contact to an undoped sheet, unlike a metal that is evaporated straight onto one. The free sheet's edges are moved rigidly, which leaves out the contact's screening of the gap and the mixing of their states. Barriers read from transistors can be far lower. Only pure Fe, Co and Ni have spin, and no charge density wave is looked for, though a contact's free top layer can relax into one. The sheet can shift one thin slab's work function by up to about 0.3 eV.", "definitions": "The electron barrier is the sheet's conduction edge less the Fermi level, and the hole barrier the Fermi level less its valence edge. The spacing is between the two facing planes of atoms. The work of separation parts the two without letting either relax.", "free_sheet": {"structure": "puckered", "lattice_A": [3.768, 4.628], "ionisation_energy_eV": 5.114, "electron_affinity_eV": 3.244}, "values": {"electron_barrier_eV": 1.426, "hole_barrier_eV": 0.444, "work_function_of_slab_underside_eV": 4.635, "vacuum_level_change_on_adding_sheet_eV": 0.092, "rigid_work_of_separation_J_per_m2": 0.324, "spacing_between_outer_planes_A": 3.309}, "cells": [{"contact_thickness": "2 layers", "contact_strains": [0.0212, -0.028], "area_A2": 174.39, "weight": 1, "values": {"electron_barrier_eV": 1.426, "hole_barrier_eV": 0.444, "work_function_of_slab_underside_eV": 4.635, "vacuum_level_change_on_adding_sheet_eV": 0.092, "rigid_work_of_separation_J_per_m2": 0.324, "spacing_between_outer_planes_A": 3.309}, "largest_force_eV_per_A": 0.011, "structure_from_learned_potential": {"cell_A": [[-7.537, 9.256, 0.0], [-11.305, -9.256, 0.0], [0.0, 0.0, 31.698]], "symbols": ["Ge", "Ge", "Se", "Se", "Ge", "Ge", "Se", "Se", "Ge", "Ge", "Se", "Se", "Ge", "Ge", "Se", "Se", "Ge", "Ge", "Se", "Se", "Ge", "Ge", "Se", "Se", "Ge", "Ge", "Se", "Se", "Ge", "Ge", "Se", "Se", "Ge", "Ge", "Se", "Se", "Ge", "Ge", "Se", "Se", "Te", "Te", "Te", "Te", "Te", "Te", "Te", "Te", "Te", "Te", "Te", "Te", "Te", "Te", "Te", "Te", "W", "W", "W", "W", "W", "W", "W", "W", "W", "W", "W", "W", "W", "W", "W", "W", "Te", "Te", "Te", "Te", "Te", "Te", "Te", "Te", "Te", "Te", "Te", "Te", "Te", "Te", "Te", "Te", "Te", "Te", "Te", "Te", "Te", "Te", "Te", "Te", "Te", "Te", "Te", "Te", "Te", "Te", "Te", "Te", "W", "W", "W", "W", "W", "W", "W", "W", "W", "W", "W", "W", "W", "W", "W", "W", "Te", "Te", "Te", "Te", "Te", "Te", "Te", "Te", "Te", "Te", "Te", "Te", "Te", "Te", "Te", "Te"], "positions_A": [[-15.554, 0.284, 21.98], [-13.649, 2.552, 24.616], [-15.557, 0.862, 24.446], [-13.642, 3.125, 22.151], [-11.798, -4.42, 21.922], [-9.918, -2.092, 24.575], [-11.8, -3.815, 24.383], [-9.906, -1.522, 22.106], [-11.779, 0.242, 21.959], [-9.89, 2.498, 24.698], [-11.78, 0.799, 24.434], [-9.887, 3.107, 22.254], [-11.75, 4.851, 22.007], [-9.898, 7.231, 24.577], [-11.768, 5.48, 24.447], [-9.904, 7.824, 22.111], [-7.987, -4.392, 22.01], [-6.137, -2.069, 24.61], [-8.015, -3.816, 24.462], [-6.136, -1.534, 22.141], [-8.021, 0.201, 21.944], [-6.157, 2.542, 24.642], [-8.01, 0.784, 24.414], [-6.138, 3.14, 22.179], [-8.031, 4.855, 21.982], [-6.13, 7.22, 24.587], [-8.015, 5.505, 24.422], [-6.152, 7.823, 22.128], [-4.286, 0.254, 22.018], [-2.39, 2.595, 24.601], [-4.261, 0.834, 24.478], [-2.387, 3.112, 22.115], [-4.261, 4.865, 21.936], [-2.369, 7.18, 24.597], [-4.26, 5.477, 24.4], [-2.378, 7.79, 22.141], [-0.488, 0.326, 22.042], [1.408, 2.61, 24.583], [-0.488, 0.878, 24.51], [1.41, 3.128, 22.098], [-0.12, -0.086, 18.598], [-3.36, 1.149, 18.686], [-5.768, -4.681, 18.602], [-6.725, 2.234, 18.588], [-9.013, -3.476, 18.691], [-9.951, 3.477, 18.67], [-12.354, -2.375, 18.622], [-15.604, -1.167, 18.701], [-7.115, 5.767, 18.088], [-2.947, -2.351, 18.005], [-12.768, 1.15, 18.103], [-6.167, -1.168, 18.084], [-8.594, -6.978, 18.031], [-9.54, -0.026, 18.015], [-11.823, -5.798, 18.11], [-15.194, -4.67, 18.025], [-17.394, -1.213, 16.696], [-2.025, -0.046, 16.65], [-11.76, 3.427, 16.686], [-5.154, 1.103, 16.686], [-7.678, -4.671, 16.657], [-8.62, 2.271, 16.636], [-10.818, -3.517, 16.701], [-14.258, -2.362, 16.67], [-10.816, -7.809, 16.463], [-2.635, 2.587, 16.494], [-5.167, -3.181, 16.441], [-6.108, 3.754, 16.446], [-8.294, -2.04, 16.491], [-9.234, 4.901, 16.47], [-11.767, -0.866, 16.46], [-14.888, 0.271, 16.498], [-8.309, 7.206, 15.13], [-4.152, -0.912, 15.052], [-13.978, 2.57, 15.137], [-7.377, 0.258, 15.127], [-9.811, -5.541, 15.073], [-10.759, 1.399, 15.059], [-13.028, -4.369, 15.138], [-5.087, 6.026, 15.07], [-16.795, 0.305, 14.549], [-1.298, 1.393, 14.454], [-11.148, 4.93, 14.528], [-4.54, 2.616, 14.54], [-6.968, -3.24, 14.446], [-7.894, 3.705, 14.434], [-10.205, -2.009, 14.549], [-13.557, -0.929, 14.458], [-6.614, 6.893, 11.182], [-2.375, -1.206, 11.182], [-12.267, 2.265, 11.182], [-5.672, -0.048, 11.182], [-8.027, -5.833, 11.182], [-8.97, 1.108, 11.182], [-11.325, -4.676, 11.182], [-14.622, -3.519, 11.182], [-10.867, -8.18, 10.573], [-2.859, 2.233, 10.573], [-5.214, -3.552, 10.573], [-6.157, 3.39, 10.573], [-8.512, -2.395, 10.573], [-9.454, 4.547, 10.573], [-11.809, -1.238, 10.573], [-15.106, -0.081, 10.573], [-8.031, 8.04, 9.192], [-3.792, -0.058, 9.192], [-13.684, 3.412, 9.192], [-7.089, 1.099, 9.192], [-9.444, -4.686, 9.192], [-10.387, 2.256, 9.192], [-12.742, -3.529, 9.192], [-16.039, -2.372, 9.192], [-7.22, 5.407, 8.986], [-10.517, 6.564, 8.986], [-12.872, 0.779, 8.986], [-6.277, -1.535, 8.986], [-16.169, 1.936, 8.986], [-9.575, -0.378, 8.986], [-11.93, -6.163, 8.986], [-3.922, 4.25, 8.986], [-17.102, -0.355, 7.598], [-1.558, 0.802, 7.598], [-11.449, 4.273, 7.598], [-4.855, 1.959, 7.598], [-7.21, -3.826, 7.598], [-8.152, 3.116, 7.598], [-10.507, -2.669, 7.598], [-13.804, -1.512, 7.598], [-8.638, 6.55, 7.0], [-4.399, -1.549, 7.0], [-14.291, 1.922, 7.0], [-7.696, -0.392, 7.0], [-10.052, -6.177, 7.0], [-10.994, 0.765, 7.0], [-13.349, -5.02, 7.0], [-5.341, 5.392, 7.0]]}, "structure_after_dft": {"cell_A": [[-7.537, 9.256, 0.0], [-11.305, -9.256, 0.0], [0.0, 0.0, 31.698]], "symbols": ["Ge", "Ge", "Se", "Se", "Ge", "Ge", "Se", "Se", "Ge", "Ge", "Se", "Se", "Ge", "Ge", "Se", "Se", "Ge", "Ge", "Se", "Se", "Ge", "Ge", "Se", "Se", "Ge", "Ge", "Se", "Se", "Ge", "Ge", "Se", "Se", "Ge", "Ge", "Se", "Se", "Ge", "Ge", "Se", "Se", "Te", "Te", "Te", "Te", "Te", "Te", "Te", "Te", "Te", "Te", "Te", "Te", "Te", "Te", "Te", "Te", "W", "W", "W", "W", "W", "W", "W", "W", "W", "W", "W", "W", "W", "W", "W", "W", "Te", "Te", "Te", "Te", "Te", "Te", "Te", "Te", "Te", "Te", "Te", "Te", "Te", "Te", "Te", "Te", "Te", "Te", "Te", "Te", "Te", "Te", "Te", "Te", "Te", "Te", "Te", "Te", "Te", "Te", "Te", "Te", "W", "W", "W", "W", "W", "W", "W", "W", "W", "W", "W", "W", "W", "W", "W", "W", "Te", "Te", "Te", "Te", "Te", "Te", "Te", "Te", "Te", "Te", "Te", "Te", "Te", "Te", "Te", "Te"], "positions_A": [[-15.552, 0.309, 21.804], [-13.613, 2.523, 24.436], [-15.553, 0.857, 24.282], [-13.614, 3.081, 21.975], [-11.795, -4.434, 21.714], [-9.9, -2.117, 24.37], [-11.8, -3.812, 24.183], [-9.881, -1.556, 21.896], [-11.741, 0.235, 21.764], [-9.861, 2.458, 24.553], [-11.752, 0.766, 24.258], [-9.855, 3.092, 22.128], [-11.715, 4.822, 21.856], [-9.916, 7.244, 24.401], [-11.757, 5.455, 24.295], [-9.923, 7.838, 21.934], [-7.965, -4.437, 21.848], [-6.138, -2.112, 24.43], [-8.014, -3.861, 24.307], [-6.132, -1.588, 21.958], [-7.993, 0.162, 21.735], [-6.171, 2.542, 24.486], [-7.982, 0.762, 24.222], [-6.132, 3.193, 22.038], [-8.038, 4.884, 21.833], [-6.134, 7.271, 24.406], [-8.018, 5.544, 24.273], [-6.173, 7.856, 21.947], [-4.33, 0.239, 21.859], [-2.415, 2.624, 24.394], [-4.268, 0.854, 24.321], [-2.41, 3.133, 21.896], [-4.269, 4.922, 21.779], [-2.346, 7.205, 24.41], [-4.26, 5.526, 24.248], [-2.367, 7.807, 21.953], [-0.522, 0.361, 21.923], [1.413, 2.611, 24.39], [-0.511, 0.9, 24.39], [1.408, 3.1, 21.893], [-0.06, -0.05, 18.569], [-3.349, 1.126, 18.574], [-5.725, -4.638, 18.582], [-6.664, 2.267, 18.57], [-9.028, -3.501, 18.586], [-9.956, 3.448, 18.568], [-12.304, -2.346, 18.59], [-15.609, -1.208, 18.581], [-7.095, 5.777, 17.977], [-2.859, -2.316, 17.976], [-12.76, 1.16, 17.996], [-6.154, -1.15, 17.976], [-8.508, -6.942, 17.996], [-9.456, 0.01, 17.986], [-11.806, -5.784, 17.985], [-15.1, -4.64, 17.976], [-17.445, -1.199, 16.605], [-1.902, -0.037, 16.602], [-11.814, 3.444, 16.616], [-5.197, 1.121, 16.605], [-7.571, -4.658, 16.617], [-8.506, 2.28, 16.601], [-10.863, -3.502, 16.61], [-14.145, -2.352, 16.617], [-10.714, -7.809, 16.404], [-2.703, 2.602, 16.392], [-5.071, -3.175, 16.396], [-6.007, 3.757, 16.394], [-8.373, -2.018, 16.405], [-9.307, 4.919, 16.389], [-11.667, -0.862, 16.407], [-14.962, 0.287, 16.408], [-8.349, 7.196, 15.037], [-4.111, -0.9, 15.038], [-14.015, 2.571, 15.054], [-7.413, 0.257, 15.045], [-9.768, -5.527, 15.05], [-10.719, 1.419, 15.051], [-13.062, -4.37, 15.042], [-5.05, 6.037, 15.044], [-16.797, 0.292, 14.426], [-1.246, 1.447, 14.42], [-11.158, 4.913, 14.422], [-4.549, 2.602, 14.418], [-6.921, -3.179, 14.427], [-7.85, 3.76, 14.416], [-10.212, -2.016, 14.428], [-13.506, -0.866, 14.43], [-6.614, 6.893, 11.388], [-2.375, -1.206, 11.388], [-12.267, 2.265, 11.388], [-5.672, -0.048, 11.388], [-8.027, -5.833, 11.388], [-8.97, 1.108, 11.388], [-11.325, -4.676, 11.388], [-14.622, -3.519, 11.388], [-10.867, -8.18, 10.763], [-2.859, 2.233, 10.763], [-5.214, -3.552, 10.763], [-6.157, 3.39, 10.763], [-8.512, -2.395, 10.763], [-9.454, 4.547, 10.763], [-11.809, -1.238, 10.763], [-15.106, -0.081, 10.763], [-8.031, 8.04, 9.412], [-3.792, -0.058, 9.412], [-13.684, 3.412, 9.412], [-7.089, 1.099, 9.412], [-9.444, -4.686, 9.412], [-10.387, 2.256, 9.412], [-12.742, -3.529, 9.412], [-16.039, -2.372, 9.412], [-7.22, 5.407, 9.196], [-10.517, 6.564, 9.196], [-12.872, 0.779, 9.196], [-6.277, -1.535, 9.196], [-16.169, 1.936, 9.196], [-9.575, -0.378, 9.196], [-11.93, -6.163, 9.196], [-3.922, 4.25, 9.196], [-17.102, -0.355, 7.83], [-1.558, 0.802, 7.83], [-11.449, 4.273, 7.83], [-4.855, 1.959, 7.83], [-7.21, -3.826, 7.83], [-8.152, 3.116, 7.83], [-10.507, -2.669, 7.83], [-13.804, -1.512, 7.83], [-8.638, 6.55, 7.224], [-4.399, -1.549, 7.224], [-14.291, 1.922, 7.224], [-7.696, -0.392, 7.224], [-10.052, -6.177, 7.224], [-10.994, 0.765, 7.224], [-13.349, -5.02, 7.224], [-5.341, 5.392, 7.224]]}}], "run_times": ["starting structure from the learned potential PET-MAD (136 atoms): 80 s on 16 vCPUs (AMD EPYC).", "r²SCAN+rVV10 relaxation in our DFT code (136 atoms): 3,298 s on 60 vCPUs (Intel Xeon).", "r²SCAN+rVV10 single point in our DFT code (136 atoms): 225 s on 60 vCPUs (AMD EPYC).", "r²SCAN+rVV10 single points on the whole and its two parts in our DFT code (136 atoms): 374 s on 60 vCPUs (Intel Xeon)."]}